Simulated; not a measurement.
{"series": "The ions of Rh(C2H4)2X, in the gas", "what_changes": "the ligand X", "about": "These values are gathered from the members' own records, and the series may have further members that aren't given here. A pair of members is compared in the methods that have both. The methods disagree on it if two put it in opposite orders, each by more than any stated margin, and it's otherwise too close to tell if one is within that margin. Signs are counted likewise. A percentage is null where the mean size is within the margin. Agreement between methods doesn't show that they're right.", "quantities": [{"quantity": "the vertical ionisation energy, in eV", "methods_and_checks": ["Single points in PySCF, in a triple-zeta basis with diffuse functions (quadruple zeta for CCSD(T)), on ωB97X-D3(BJ) structures, with a shared spin–orbit shift and, unless the value is vertical, zero-point energy. A member may never have been made. The check that follows covers only the members that are marked as within it. On 24 measured vertical ionisation energies of transition metals' compounds (d⁰ and d¹⁰ halides and oxides, metallocenes and two carbonyls), ωB97M-V is off by a mean of 0.22 eV (2.3%), which passes the limit of 5% that was set beforehand, as do its trends."], "members": [{"member": "RhCp(C2H4)2 (X = Cp)", "ωB97M-V": 7.38, "PBE0-D3(BJ)": 7.3, "r²SCAN-D4": 7.28, "B2GP-PLYP-D3(BJ)": 7.39}, {"member": "Rh(MeCp)(C2H4)2 (X = MeCp, methylcyclopentadienyl)", "ωB97M-V": 7.28, "PBE0-D3(BJ)": 7.19, "r²SCAN-D4": 7.17, "B2GP-PLYP-D3(BJ)": 7.28}, {"member": "Rh(EtCp)(C2H4)2 (X = EtCp, ethylcyclopentadienyl)", "ωB97M-V": 7.22, "PBE0-D3(BJ)": 7.12, "r²SCAN-D4": 7.09, "B2GP-PLYP-D3(BJ)": 7.21}, {"member": "Rh(acac)(C2H4)2 (X = acac, acetylacetonato)", "ωB97M-V": 7.37, "PBE0-D3(BJ)": 7.25, "r²SCAN-D4": 7.21, "B2GP-PLYP-D3(BJ)": 7.6}, {"member": "Rh(hfac)(C2H4)2 (X = hfac, hexafluoroacetylacetonato)", "ωB97M-V": 8.1, "PBE0-D3(BJ)": 8.0, "r²SCAN-D4": 7.97, "B2GP-PLYP-D3(BJ)": 8.34}, {"member": "Rh(Me-amd)(C2H4)2 (X = Me-amd, N,N'-dimethylacetamidinato)", "ωB97M-V": 7.09, "PBE0-D3(BJ)": 6.99, "r²SCAN-D4": 6.97, "B2GP-PLYP-D3(BJ)": 7.33}], "agreement": {"margin": 0.05, "all methods": {"on_each_member's_sign": {"agree": 6, "disagree": 0}, "on_each_pair's_order": {"agree": 11, "disagree": 2, "too_close_to_tell": 2}}, "PBE0-D3(BJ) against ωB97M-V": {"on_each_member's_sign": {"agree": 6, "disagree": 0}, "on_each_pair's_order": {"agree": 14, "disagree": 0, "too_close_to_tell": 1}, "mean_difference": -0.0983, "mean_absolute_difference_as_percent_of_the_mean_size": 1.3, "mean_absolute_difference_in_changes_between_members_as_percent_of_their_mean_size": 4.1}, "r²SCAN-D4 against ωB97M-V": {"on_each_member's_sign": {"agree": 6, "disagree": 0}, "on_each_pair's_order": {"agree": 13, "disagree": 0, "too_close_to_tell": 2}, "mean_difference": -0.125, "mean_absolute_difference_as_percent_of_the_mean_size": 1.7, "mean_absolute_difference_in_changes_between_members_as_percent_of_their_mean_size": 6.6}, "B2GP-PLYP-D3(BJ) against ωB97M-V": {"on_each_member's_sign": {"agree": 6, "disagree": 0}, "on_each_pair's_order": {"agree": 12, "disagree": 1, "too_close_to_tell": 2}, "mean_difference": 0.118, "mean_absolute_difference_as_percent_of_the_mean_size": 1.6, "mean_absolute_difference_in_changes_between_members_as_percent_of_their_mean_size": 39.0}}}, {"quantity": "the adiabatic ionisation energy, in eV", "methods_and_checks": ["Single points in PySCF, in a triple-zeta basis with diffuse functions (quadruple zeta for CCSD(T)), on ωB97X-D3(BJ) structures, with a shared spin–orbit shift and, unless the value is vertical, zero-point energy. A member may never have been made. Each ion has the lowest form that any start reached. Other isomers weren't searched for, and may lie lower. The check that follows covers only the members that are marked as within it. On 23 measured adiabatic ionisation energies of transition metals' compounds (small oxides, carbonyls, Cp compounds and three monofluorides), ωB97M-V is off by a mean of 0.22 eV (2.9%), which passes the limit of 5% that was set beforehand, as do its trends."], "members": [{"member": "RhCp(C2H4)2 (X = Cp)", "ωB97M-V": 6.77, "PBE0-D3(BJ)": 6.83, "r²SCAN-D4": 6.84, "B2GP-PLYP-D3(BJ)": 7.02}, {"member": "Rh(MeCp)(C2H4)2 (X = MeCp, methylcyclopentadienyl)", "ωB97M-V": 6.66, "PBE0-D3(BJ)": 6.69, "r²SCAN-D4": 6.69, "B2GP-PLYP-D3(BJ)": 6.89}, {"member": "Rh(EtCp)(C2H4)2 (X = EtCp, ethylcyclopentadienyl)", "ωB97M-V": 6.64, "PBE0-D3(BJ)": 6.67, "r²SCAN-D4": 6.67, "B2GP-PLYP-D3(BJ)": 6.85}, {"member": "Rh(acac)(C2H4)2 (X = acac, acetylacetonato)", "ωB97M-V": 7.06, "PBE0-D3(BJ)": 7.05, "r²SCAN-D4": 7.07, "B2GP-PLYP-D3(BJ)": 7.4}, {"member": "Rh(hfac)(C2H4)2 (X = hfac, hexafluoroacetylacetonato)", "ωB97M-V": 7.79, "PBE0-D3(BJ)": 7.79, "r²SCAN-D4": 7.82, "B2GP-PLYP-D3(BJ)": 8.14}, {"member": "Rh(Me-amd)(C2H4)2 (X = Me-amd, N,N'-dimethylacetamidinato)", "ωB97M-V": 6.62, "PBE0-D3(BJ)": 6.56, "r²SCAN-D4": 6.53, "B2GP-PLYP-D3(BJ)": 7.04}], "agreement": {"margin": 0.05, "all methods": {"on_each_member's_sign": {"agree": 6, "disagree": 0}, "on_each_pair's_order": {"agree": 11, "disagree": 2, "too_close_to_tell": 2}}, "PBE0-D3(BJ) against ωB97M-V": {"on_each_member's_sign": {"agree": 6, "disagree": 0}, "on_each_pair's_order": {"agree": 12, "disagree": 0, "too_close_to_tell": 3}, "mean_difference": 0.00833, "mean_absolute_difference_as_percent_of_the_mean_size": 0.5, "mean_absolute_difference_in_changes_between_members_as_percent_of_their_mean_size": 10.4}, "r²SCAN-D4 against ωB97M-V": {"on_each_member's_sign": {"agree": 6, "disagree": 0}, "on_each_pair's_order": {"agree": 12, "disagree": 0, "too_close_to_tell": 3}, "mean_difference": 0.0133, "mean_absolute_difference_as_percent_of_the_mean_size": 0.6, "mean_absolute_difference_in_changes_between_members_as_percent_of_their_mean_size": 11.9}, "B2GP-PLYP-D3(BJ) against ωB97M-V": {"on_each_member's_sign": {"agree": 6, "disagree": 0}, "on_each_pair's_order": {"agree": 11, "disagree": 0, "too_close_to_tell": 4}, "mean_difference": 0.3, "mean_absolute_difference_as_percent_of_the_mean_size": 4.3, "mean_absolute_difference_in_changes_between_members_as_percent_of_their_mean_size": 20.8}}}, {"quantity": "the adiabatic electron affinity, in eV", "methods_and_checks": ["Single points in PySCF, in a triple-zeta basis with diffuse functions (quadruple zeta for CCSD(T)), on ωB97X-D3(BJ) structures, with a shared spin–orbit shift and, unless the value is vertical, zero-point energy. A member may never have been made. Each ion has the lowest form that any start reached. Other isomers weren't searched for, and may lie lower. The check that follows covers only the members that are marked as within it. On 36 measured adiabatic electron affinities of transition metals' compounds (mostly oxides and carbonyls, with only two halides), ωB97M-V is off by a mean of 0.20 eV (9.8%), which passes the limit of 12% that was set beforehand, as do its trends."], "members": [{"member": "RhCp(C2H4)2 (X = Cp)", "note": "In ωB97M-V the anion lies above the neutral and a free electron, so it's at best metastable.", "ωB97M-V": -0.1, "PBE0-D3(BJ)": -0.12, "r²SCAN-D4": 0.0, "B2GP-PLYP-D3(BJ)": -0.21}, {"member": "Rh(MeCp)(C2H4)2 (X = MeCp, methylcyclopentadienyl)", "note": "In ωB97M-V the anion lies above the neutral and a free electron, so it's at best metastable.", "ωB97M-V": -0.16, "PBE0-D3(BJ)": -0.18, "r²SCAN-D4": -0.06, "B2GP-PLYP-D3(BJ)": -0.28}, {"member": "Rh(EtCp)(C2H4)2 (X = EtCp, ethylcyclopentadienyl)", "note": "In ωB97M-V the anion lies above the neutral and a free electron, so it's at best metastable.", "ωB97M-V": -0.13, "PBE0-D3(BJ)": -0.14, "r²SCAN-D4": -0.02, "B2GP-PLYP-D3(BJ)": -0.25}, {"member": "Rh(acac)(C2H4)2 (X = acac, acetylacetonato)", "ωB97M-V": 0.35, "PBE0-D3(BJ)": 0.33, "r²SCAN-D4": 0.34, "B2GP-PLYP-D3(BJ)": 0.21}, {"member": "Rh(hfac)(C2H4)2 (X = hfac, hexafluoroacetylacetonato)", "ωB97M-V": 1.52, "PBE0-D3(BJ)": 1.61, "r²SCAN-D4": 1.72, "B2GP-PLYP-D3(BJ)": 1.51}, {"member": "Rh(Me-amd)(C2H4)2 (X = Me-amd, N,N'-dimethylacetamidinato)", "ωB97M-V": 0.18, "PBE0-D3(BJ)": 0.18, "r²SCAN-D4": 0.2, "B2GP-PLYP-D3(BJ)": -0.01}], "agreement": {"margin": 0.05, "all methods": {"on_each_member's_sign": {"agree": 3, "disagree": 0, "too_close_to_tell": 3}, "on_each_pair's_order": {"agree": 13, "disagree": 0, "too_close_to_tell": 2}}, "PBE0-D3(BJ) against ωB97M-V": {"on_each_member's_sign": {"agree": 6, "disagree": 0}, "on_each_pair's_order": {"agree": 13, "disagree": 0, "too_close_to_tell": 2}, "mean_difference": 0.00333, "mean_absolute_difference_as_percent_of_the_mean_size": 6.6, "mean_absolute_difference_in_changes_between_members_as_percent_of_their_mean_size": 6.1}, "r²SCAN-D4 against ωB97M-V": {"on_each_member's_sign": {"agree": 4, "disagree": 0, "too_close_to_tell": 2}, "on_each_pair's_order": {"agree": 13, "disagree": 0, "too_close_to_tell": 2}, "mean_difference": 0.0867, "mean_absolute_difference_as_percent_of_the_mean_size": 22.1, "mean_absolute_difference_in_changes_between_members_as_percent_of_their_mean_size": 13.0}, "B2GP-PLYP-D3(BJ) against ωB97M-V": {"on_each_member's_sign": {"agree": 5, "disagree": 0, "too_close_to_tell": 1}, "on_each_pair's_order": {"agree": 13, "disagree": 0, "too_close_to_tell": 2}, "mean_difference": -0.115, "mean_absolute_difference_as_percent_of_the_mean_size": 28.3, "mean_absolute_difference_in_changes_between_members_as_percent_of_their_mean_size": 9.8}}}, {"quantity": "the peak of the total cross section for ionisation by electrons, in Å²", "methods_and_checks": ["The binary-encounter-Bethe (BEB) model, on PySCF's Hartree–Fock orbitals with its threshold moved to DFT's ionisation energy, or on G₀W₀'s levels from ωB97X-D3(BJ). Both have core potentials beyond Ne. On 1 measured peak cross section of a transition metal's compound, BEB on Hartree–Fock's levels is off by 0.30 Å² (2.0%), but that is too few to judge."], "members": [{"member": "RhCp(C2H4)2 (X = Cp)", "BEB on Hartree–Fock's levels": 26.7, "BEB on G₀W₀'s levels": 31.8}, {"member": "Rh(MeCp)(C2H4)2 (X = MeCp, methylcyclopentadienyl)", "BEB on Hartree–Fock's levels": 29.3, "BEB on G₀W₀'s levels": 34.8}, {"member": "Rh(EtCp)(C2H4)2 (X = EtCp, ethylcyclopentadienyl)", "BEB on Hartree–Fock's levels": 31.8, "BEB on G₀W₀'s levels": 37.8}, {"member": "Rh(acac)(C2H4)2 (X = acac, acetylacetonato)", "BEB on Hartree–Fock's levels": 30.3, "BEB on G₀W₀'s levels": 35.7}, {"member": "Rh(hfac)(C2H4)2 (X = hfac, hexafluoroacetylacetonato)", "BEB on Hartree–Fock's levels": 30.0, "BEB on G₀W₀'s levels": 36.1}, {"member": "Rh(Me-amd)(C2H4)2 (X = Me-amd, N,N'-dimethylacetamidinato)", "BEB on Hartree–Fock's levels": 30.8, "BEB on G₀W₀'s levels": 36.3}], "agreement": {"BEB on G₀W₀'s levels against BEB on Hartree–Fock's levels": {"on_each_member's_sign": {"agree": 6, "disagree": 0}, "on_each_pair's_order": {"agree": 14, "disagree": 1}, "mean_difference": 5.6, "mean_absolute_difference_as_percent_of_the_mean_size": 18.8, "mean_absolute_difference_in_changes_between_members_as_percent_of_their_mean_size": 22.4}}}, {"quantity": "the mean static electronic polarisability, in Å³", "methods_and_checks": ["ωB97M-V without its VV10 term, in PySCF, with all electrons in x2c-TZVPPall and diffuse functions. The polarisability is the electronic part alone, from the dipole in small static fields. The check that follows covers only the members that are marked as within it. On 16 measured polarisabilities (of hydrides, halides, three metallocenes and OsO4), ωB97M-V is off by a mean of 0.31 Å³ (3.6%), which passes the limit of 6% that was set beforehand, as do its trends."], "members": [{"member": "RhCp(C2H4)2 (X = Cp)", "ωB97M-V": 20.2}, {"member": "Rh(MeCp)(C2H4)2 (X = MeCp, methylcyclopentadienyl)", "ωB97M-V": 22.1}, {"member": "Rh(EtCp)(C2H4)2 (X = EtCp, ethylcyclopentadienyl)", "ωB97M-V": 23.7}, {"member": "Rh(acac)(C2H4)2 (X = acac, acetylacetonato)", "ωB97M-V": 23.3}, {"member": "Rh(hfac)(C2H4)2 (X = hfac, hexafluoroacetylacetonato)", "ωB97M-V": 23.5}, {"member": "Rh(Me-amd)(C2H4)2 (X = Me-amd, N,N'-dimethylacetamidinato)", "ωB97M-V": 22.5}]}]}